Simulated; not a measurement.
{"formula": "LaInTeO6", "space_group": "P-31c", "property": "elastic stiffness", "method": {"name": "r²SCAN, from the stresses under strains of about 1% with the atoms relaxed, at 0 K", "program": "dft", "known_error": "In our tests of r²SCAN on semiconductors and insulators without moments, the bulk modulus was typically 6% from the measured one (167 crystals), and the shear modulus 4%, mostly too high (57)."}, "notes": ["The constants are the independent ones, in Voigt's notation, with x along a and y in the plane of a and b.", "The first three moduli are a polycrystal's, as Hill's means of Reuss's and Voigt's bounds, and they give the sound speeds and the Debye temperature. The hydrostatic bulk modulus is a single crystal's, in the limit of zero pressure. The minimum conductivity is Cahill's estimate of what vibrations alone would carry in the same solid fully disordered, at high temperature, and isn't the crystal's.", "An elastically stable crystal can still have unstable vibrations.", "The values leave out spin–orbit coupling.", "The remaining notes are on the crystal's structure and ground state.", "The gap in r²SCAN is typically 20 to 30% too narrow, by our tests."], "values": {"bulk_modulus_GPa": 133, "shear_modulus_GPa": 53.6, "young_modulus_GPa": 142, "poisson_ratio": 0.32, "elastically_stable": true, "elastic_constants_GPa": {"C11": 241, "C12": 126, "C13": 92.1, "C33": 149, "C44": 60.0, "C15": 20.0}, "density_g_per_cm3": 6.11, "hydrostatic_bulk_modulus_GPa": 127, "bulk_modulus_bounds_GPa": [127, 139], "shear_modulus_bounds_GPa": [50.3, 56.8], "universal_anisotropy_index": 0.74, "bulk_over_shear_modulus": 2.49, "young_moduli_along_x_y_z_GPa": [145, 145, 103], "linear_compressibilities_along_x_y_z_per_TPa": [1.52, 1.52, 4.83], "longitudinal_sound_speed_km_per_s": 5.79, "transverse_sound_speed_km_per_s": 2.96, "mean_sound_speed_km_per_s": 3.32, "debye_temperature_K": 406, "minimum_lattice_thermal_conductivity_W_per_m_K": 1.1}, "structure": {"cell": {"a": 5.41, "c": 10.24}, "sites": [["La", "2b", 0, 0, 0], ["In", "2c", "1/3", "2/3", 0.25], ["Te", "2d", "2/3", "1/3", 0.25], ["O", "12i", 0.0322, 0.381, 0.6424]], "relaxed_in": "r²SCAN", "starting_structure": "a calculated one from the Alexandria database"}, "ground_state": {"method": "r²SCAN", "program": "dft", "energy_above_hull_meV_per_atom": 11, "magnetic_order": "none"}, "run_times": {"this_property": ["r²SCAN relaxation in a fixed cell for the elastic constants, 5 runs (18 atoms, 75 k-points): from 8 s (2 steps) to 16 s (5 steps) on 16 vCPUs (AMD EPYC), summing to 67 s."]}}